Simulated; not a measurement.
{"film": "amorphous In–Ga oxide (In:Ga = 1:5)", "defect": "one added H", "method": "Plane-wave PAW DFT in VASP 6.6.1, with the potentials In_d, Ga_d_GW, Zn, O and H, at 450 eV, in a periodic amorphous cell of about 72 metal atoms, made self-consistent at the one k-point (¼, ¼, ¼). Each run begins with a rough one in PBEsol, which in a charged cell gives a BRMIX warning, as it starts from neutral atoms. Every run is a single point at a structure that r²SCAN relaxed in our DFT code, in a cell that a learned potential had quenched. A defect's structure is a minimum from a search about one site. It needn't be the lowest there, nor its charge the stable one. The cell has one defect for about 100 O, and a uniform background cancels any charge. Its O are matched to the perfect film's by the least movement, which also names any vacant site, and a distance from the defect is from the nearest of that site and its H. r²SCAN and LAK are meta-GGAs, and HSE06 is a screened hybrid. A quadrupole coupling, as NMR sees it, is C_Q = eQV_zz/h, where V_zz is the largest principal value in size of the electric field gradient at the nucleus, with the atoms at rest and no spin. η is that tensor's asymmetry, from 0 to 1, and near 1 the sign of C_Q means little. Q is 2.85783 for ²H, −25.58 for ¹⁷O, 772 for ¹¹⁵In, 107 for ⁷¹Ga and 122 for ⁶⁷Zn, in mb (Pyykkö, Mol. Phys. 116, 1328, 2018), the last good to 8%. The cores are frozen, so their polarisation is left out. The atoms described are any H, any hydroxyl's O, the nearest metal to any H on metal and, where electrons are trapped, the nearby metal or pair of metals whose spheres gain most s electrons in r²SCAN. Beside an H, those must also match the metals that hold the electrons in our DFT code. If that leaves no O or no metal, the most changed one is added, which is that within 4 Å whose 1s level the defect moves most, up or down. In, Ga and Zn count as bonded to O within 2.65, 2.35 and 2.5 Å, and to H within 2.45, 2.2 and 2.25, and H to O within 1.3.", "film's_making": "The film is modelled by 8 cubic, periodic and stoichiometric cells of 180 atoms, with no surface and no hydrogen of their own. A learned potential cooled each from a melt, at 10 K/ps from 1,900 to 700 K, at no pressure. r²SCAN relaxed the cells to zero pressure, though a cube keeps a shear stress of about 1 GPa, and aged them: it put a vacancy (neutral, and +2) or a proton at each O, or a hydride beside each metal atom, relaxed, undid that and relaxed again, and kept any form that was over 0.04 eV lower with no O–O or metal–metal bond. A wider search can still find lower ones. A sputtered or ALD film isn't made so, and its structure may differ.", "known_errors": "Against PySCF's r²SCAN with all electrons in 11 small molecules, the gradients at In, Ga and Zn were on average 10 to 12% too small with the usual potentials, and 2 to 4% with semicore ones, which free the next s and p shells. With either they were about 4% too small at O, and 3% too large at H. In four cells of amorphous InGaZnO₄, semicore potentials raised In's by 10%, Ga's by 9% and Zn's by 4%. No value here is corrected for that. In five defects' cells with the usual potentials, a cutoff of 600 eV or four k-points moved an element's in r²SCAN by under 1% on average. No larger cell was tried, and no second code has repeated a film.", "lab_check": "Against seven measured couplings of Zn, Ga and O in crystalline oxides and hydroxides, r²SCAN's median miss was 20%, which misses our bar of 15%, LAK's 20% and HSE06's 18%. r²SCAN's were 20 to 26% too small at three Ga, 43% at the one Zn, and up to 17% too large at three O. With semicore potentials, which we tried afterwards, its median miss was 18%. We found none at In or H, or in a film.", "series": "Quadrupole couplings: added H atoms in amorphous In–Ga oxide (In:Ga = 1:5)", "cell": {"name": "cell 3, site 167", "atoms_with_no_defect": "In12 Ga60 O108", "side_Å": 13.06, "film's_density_g/cm³": 5.5}, "charge": "−1", "hydrogen_is": "a hydroxyl", "atoms_within_4_Å_of_the_defect_or_described_below,_by_their_numbers_in_this_cell,_xyz_in_Å": "H 180: 0.00 0.00 0.00; O 158: 0.67 0.70 0.14; O 135: -0.10 -1.10 -1.36; O 93: -2.04 0.60 -0.24; Ga 63: 0.86 0.42 -2.01; Ga 35: 1.50 -0.05 1.69; O 167: -0.54 -0.52 2.13; Ga 17: -0.84 2.16 -0.17; Ga 52: -2.22 -0.57 1.33; Ga 69: 1.32 -2.17 -0.88; O 141: 2.02 -1.61 0.73; O 74: 0.15 2.09 -1.86; Ga 28: -1.69 -1.98 -1.38; O 77: 2.42 -0.59 -1.81; O 149: -2.19 -2.22 0.37; O 163: 3.27 0.67 0.90; O 166: 1.64 1.69 2.55; O 96: 0.23 -3.52 -0.06; In 2: -0.29 2.77 2.38; Ga 40: 3.76 -0.22 -0.59; O 111: -2.43 -1.04 -2.77; O 175: 0.45 -0.02 -3.81; Ga 42: -0.14 -1.71 3.45; O 89: 1.63 -1.05 3.40; In 9: -3.45 0.79 -1.79", "about_this_form": ["Its H is bonded as at charge +1, and metals nearby trap the two further electrons. Except in Ga-rich films with no In, such forms nearly always lie over their site's form at +1 in HSE06, even with the Fermi level at the conduction edge.", "The film doesn't go back once this defect is undone, so its changes include a lasting rearrangement."], "nuclei": [{"nucleus": "²H of atom 180", "is": "a hydroxyl's H", "neighbours_(and_how_many_O_each_metal_has)": "nearest O at 0.978 and 1.75 Å; its O has Ga at 1.91 Å (6 O), Ga at 2.13 Å (4 O), Ga at 2.18 Å (5 O)", "C_Q_MHz": {"r²SCAN": 0.243, "LAK": 0.241, "HSE06": 0.246}, "η": {"r²SCAN": 0.07, "LAK": 0.07, "HSE06": 0.07}}, {"nucleus": "¹⁷O of atom 158", "is": "a hydroxyl's O", "neighbours_(and_how_many_O_each_metal_has)": "Ga at 1.91 Å (6 O), Ga at 2.13 Å (4 O), Ga at 2.18 Å (5 O); H at 0.978 Å", "from_the_defect_Å": 0.98, "in_the_perfect_film": "Ga at 1.78 Å (4 O), Ga at 1.98 Å (5 O), In at 2.11 Å (6 O)", "moved_from_there_Å": 1.52, "in_the_perfect_film_in_r²SCAN": {"C_Q_MHz": 5.7, "η": 0.14}, "C_Q_MHz": {"r²SCAN": -4.59, "LAK": -5.03, "HSE06": -4.59}, "η": {"r²SCAN": 0.87, "LAK": 0.76, "HSE06": 0.91}}, {"nucleus": "¹¹⁵In of atom 2", "is": "a metal with a share of the trapped electrons", "neighbours": "O at 2.11, 2.18, 2.22 and 2.47 Å; nearest metal Ga at 2.68 Å", "from_the_defect_Å": 3.66, "in_the_perfect_film": "O at 2.11, 2.14, 2.14, 2.18, 2.22 and 2.23 Å; nearest metal Ga at 3.15 Å", "moved_from_there_Å": 0.59, "s_electrons_gained_in_r²SCAN": 0.17, "in_the_perfect_film_in_r²SCAN": {"C_Q_MHz": -71, "η": 0.79}, "C_Q_MHz": {"r²SCAN": -273, "LAK": -283, "HSE06": -295}, "η": {"r²SCAN": 0.64, "LAK": 0.59, "HSE06": 0.6}}], "other_atoms_within_4_Å": {"columns": "the atom (and its neighbours), its distance from the defect in Å, C_Q in MHz in the perfect film in r²SCAN, the same here in r²SCAN, LAK and HSE06, and η here in r²SCAN", "rows": ["O 135 (Ga3) 1.75 -3.75 4.41 4.21 4.58 0.62", "O 93 (InGa2) 2.14 6.31 6.26 5.94 6.43 0.12", "Ga 63 (5 O, was 4 O) 2.23 -23.0 -25.5 -25.6 -26.5 0.68", "Ga 35 (6 O, was 5 O) 2.26 21.8 17.6 17.9 18.0 0.14", "O 167 (Ga3) 2.26 6.21 5.06 4.72 5.28 0.50", "Ga 17 (4 O) 2.33 -19.3 -16.9 -18.6 -17.6 0.81", "Ga 52 (5 O) 2.65 -17.6 -14.4 -14.5 -14.7 0.82", "Ga 69 (5 O) 2.68 -18.9 -20.5 -20.8 -21.2 0.33", "O 141 (Ga3) 2.69 6.55 5.92 5.65 6.04 0.30", "O 74 (InGa2) 2.80 4.44 3.48 3.13 3.73 0.83", "Ga 28 (4 O) 2.94 25.8 -19.9 -19.8 -20.7 0.94", "O 77 (Ga3) 3.08 3.56 4.23 4.02 4.31 0.69", "O 149 (Ga3) 3.14 5.35 5.64 5.33 5.79 0.19", "O 163 (Ga3) 3.46 4.99 4.67 4.32 4.83 0.77", "O 166 (In2Ga2) 3.48 -3.03 1.27 1.25 1.31 0.68", "O 96 (Ga3) 3.53 5.07 4.86 4.63 5.01 0.73", "Ga 40 (4 O) 3.81 -14.8 13.5 13.5 13.8 0.73", "O 111 (InGa2) 3.83 5.69 5.63 5.31 5.77 0.67", "O 175 (In2Ga2) 3.84 3.47 3.67 3.46 3.82 0.73", "Ga 42 (4 O) 3.85 -14.3 -16.3 -16.2 -17.0 0.36", "O 89 (Ga3, was Ga2) 3.92 -6.95 5.66 5.34 5.85 0.69", "In 9 (6 O) 3.97 -186 173 171 181 0.75"]}, "run_times": ["r²SCAN ground state, with core levels and field gradients, in VASP, 2 runs (180 to 181 atoms): 636 to 642 s each on 16 vCPUs (AMD EPYC, Intel Xeon).", "LAK ground state, with core levels and field gradients, in VASP (181 atoms): 745 s on 16 vCPUs (Intel Xeon).", "HSE06 ground state, with core levels and field gradients, in VASP (181 atoms): 3,642 s on 16 vCPUs (AMD EPYC)."]}